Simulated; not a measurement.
{"formula": "C24H12B2N4S4", "space_group": "P-1", "property": "Bader charges", "method": {"name": "r²SCAN+rVV10, with Bader's analysis of the density", "program": "our DFT code", "known_error": "In our tests on over 100 crystals, our DFT code's and VASP's mean charges of an element differed by 0.01 e in the median, and by about 0.3 e at most, in perchlorates, where our DFT code's match a calculation with all the electrons."}, "notes": ["Sites are numbered by element in the order of the structure's list, and are given only where an element's atoms differ by 0.05 e or more.", "A Bader charge is not an oxidation state: in a salt it's usually smaller, and in an alloy it also counts how the atoms share the space.", "Our own script averages the atoms' charges, and gives any maximum of the density on a bond between two like atoms of a non-metal or metalloid to those atoms."], "caution": "The crystal's structure or ground state is in some doubt; see the notes after the results.", "values": {"mean_charges_e": {"C": 0.15, "H": 0.09, "B": 1.15, "N": -1.23, "S": -0.5}, "charges_of_unlike_sites_e": {"C1": 0.0, "C2": -0.02, "C3": -0.03, "C4": 0.96, "C5": -0.17, "C6": -0.02, "C7": -0.17, "C8": 0.2, "C9": 0.01, "C10": 0.96, "C11": 0.05, "C12": 0.01, "H1": 0.06, "H2": 0.06, "H3": 0.08, "H4": 0.1, "H5": 0.1, "H6": 0.12}, "mean_basin_volumes_Å3": {"C": 10.4, "H": 6.4, "B": 7.2, "N": 21.6, "S": 29.2}}, "structure": {"cell": {"a": 7.754, "b": 7.713, "c": 9.538, "alpha": 74.34, "beta": 87.52, "gamma": 84.18}, "sites": [["C", "2i", 0.028, 0.1257, 0.1548], ["C", "2i", 0.0671, 0.9402, 0.2021], ["C", "2i", 0.0634, 0.1759, 0.7837], ["C", "2i", 0.1025, 0.3288, 0.4215], ["C", "2i", 0.1425, 0.8042, 0.8799], ["C", "2i", 0.2336, 0.1081, 0.8169], ["C", "2i", 0.2731, 0.9212, 0.8665], ["C", "2i", 0.2854, 0.3231, 0.4156], ["C", "2i", 0.3189, 0.9924, 0.511], ["C", "2i", 0.3567, 0.4905, 0.3617], ["C", "2i", 0.3917, 0.1621, 0.4578], ["C", "2i", 0.4232, 0.8365, 0.5516], ["H", "2i", 0.0323, 0.321, 0.7472], ["H", "2i", 0.1289, 0.2164, 0.1425], ["H", "2i", 0.1999, 0.8853, 0.227], ["H", "2i", 0.1794, 0.9895, 0.5196], ["H", "2i", 0.3353, 0.1979, 0.8051], ["H", "2i", 0.3661, 0.7096, 0.5921], ["B", "2i", 0.4297, 0.5895, 0.9673], ["N", "2i", 0.0475, 0.6644, 0.5749], ["N", "2i", 0.419, 0.6253, 0.3167], ["S", "2i", 0.2054, 0.5727, 0.9424], ["S", "2i", 0.4819, 0.8202, 0.9149]], "relaxed_in": "r²SCAN+rVV10", "starting_structure": "a measured one from the Crystallography Open Database"}, "ground_state": {"method": "r²SCAN+rVV10", "program": "our DFT code", "energy_above_hull_meV_per_atom": 362, "magnetic_order": "none"}, "notes_on_the_results": {"notes": ["The remaining notes are on the crystal's structure and ground state.", "Its volume ends 5% smaller than in the measured structure from which it began. The calculation leaves out thermal and zero-point expansion.", "In our tests on crystals of molecules, so narrow a gap in r²SCAN+rVV10 was typically 25 to 40% narrower than HSE06's, which may itself be too narrow."]}, "run_times": {"this_property": ["Our DFT code, r²SCAN+rVV10 single point with Bader charges (46 atoms, 72 k-points): 39 s on 16 vCPUs (Intel Xeon)."]}}